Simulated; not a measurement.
{"material": "amorphous InGaZnO₄", "defect": "interstitial C", "method": "These results are calculated by density functional theory, in the hybrid HSE06 unless a key names another functional. The film is modelled by 6 periodic cells, with no surface, which were chosen from 8 for a low energy and a wide gap. First the learned potential PET-MAD-S 1.6 quenched them from the melt at about 60 K/ps, with springs to keep hot anions from pairing. r²SCAN then aged each by keeping whichever of over 100 local disturbances lowered it, and r²SCAN+rVV10 relaxed it to zero stress. Plain r²SCAN then relaxed its atoms once more. Each site is a random hollow of a cell. The film only relaxes about the defect, and isn't melted or annealed with it, so an impurity that was there during growth may be bonded otherwise. The search can move the defect by a bond or more, and to another place at each charge. Our plane-wave PAW DFT code relaxed each charge at fixed volume and spin, first in r²SCAN (500 eV) from distorted starts and from the neighbouring charges' structures, and then in HSE06 (450 eV) from the best of those, at the k-point (¼, ¼, ¼), with Γ too for the band edges. Spin–orbit coupling and zero-point motion are left out. Charged cells have Kumagai and Oba's correction, and vertical levels that of Gake et al., both in our own code, with the film's dielectric constants from perturbation theory in r²SCAN, at Γ in one to three of its cells.", "known_error": "In our tests, mostly on vacancies, H and main-group guests in oxides and nitrides, a site's thermodynamic level in HSE06 moved by 0.05 eV in VASP at the same structures (root mean square), by 0.2 in a cell four times as large, and by 0.2 with 60% more starts, which moved a mean of six sites by 0.1. Most hardly moved, and a few by 1 eV or more. Those starts moved HSE06's vertical levels by 0.4 eV, and formation energies in both HSE06 and r²SCAN by 0.2, apart from two sites in Si₃N₄. Where we compared them, HSE06's gaps of such cells lay from about 1.5 eV under measured ones (SiO₂ and AlN) to about 1 over (Nb₂O₅), so whether a level near an edge is in a real film's gap isn't settled.", "check_against_measurements": "In HSE06, eleven vertical levels in amorphous oxides were 0.9 eV from measured absorption, photoemission and detrapping energies (root mean square), which misses our bar of 0.6, though an absorption also has the attraction that these leave out. The error in a change was 1.2 eV, against 2.1 for predicting none. HSE06's thermodynamic levels in two silicate glasses failed against redox potentials in melts: under 80% of pairs were in order, and changes were worse than predicting none. A melt compensates each charge and these cells don't, and the errors follow the defect's charge, by about 1 eV for each unit.", "warnings": [], "definitions": "A level is the Fermi level at which two relaxed charges are equal in energy, whatever barrier lies between them. A vertical level keeps the atoms of its first charge, and has no attraction between electron and hole. Each method's edges are its own highest filled and lowest empty levels of the same cell with nothing added. They can be tail states, and they and the film's own traps can lie on the miscoordinated atoms that a fast quench leaves. U is the level at which a charge gains an electron less that at which it loses one. It is given only at sites where every carrier is on or beside the defect, and the spin on the C changes in both steps with no bond between anions made or broken, so its mean needn't be the difference of the mean levels. A carrier counts as spread if under about half of it lies in a sphere of 15 atoms' volume. So small a cell can't hold a shallow, hydrogen-like state. A state with no unpaired electron is spin-restricted. Each method has its own state of each charge, which is the lowest that it found, except that one with a spread carrier has to be 0.7 eV lower to count, and one with a carrier trapped elsewhere 0.5 eV. Charges that weren't tried can be lower, as the film itself can trap further carriers. A bond is any contact within 0.45 Å of the covalent radii's sum that no third atom bridges at over 80°. Formation energies have the Fermi level at the method's own valence edge, and exchange atoms with graphite. They leave out what the glass itself gained, where undoing the defect shows a gain. If the C held all the change, its formal valence would be the charge. An atom's spin or share is that in its Voronoi cell.", "charges_tried": ["+3", "+2", "+1", "0", "−1", "−2", "−3"], "charges_left_out_as_too_large_for_the_cell": ["+4", "−4"], "site": "4 of 6", "place_angstrom": [9.02, 9.75, 8.21], "the_host_cells_atoms_by_number_of_bonds_in_r2scan": {"Ga": {"4": 9, "5": 5, "6": 1}, "In": {"5": 5, "6": 10}, "O": {"3": 24, "4": 36}, "Zn": {"4": 11, "5": 4}}, "structure_before_relaxing_made_from_the_r2scan_host": {"lattice_angstrom": [[10.903, -0.011, -0.027], [-0.012, 10.698, -0.102], [-0.027, -0.1, 10.955]], "positions_angstrom": {"Ga1": [5.69, 5.49, 4.15], "Ga2": [9.83, 1.01, 4.79], "Ga3": [9.52, 4.23, 11.1], "Ga4": [4.11, -0.54, 3.29], "Ga5": [3.78, 9.61, 0.17], "Ga6": [2.34, 6.7, 9.95], "Ga7": [9.78, 8.36, 5.24], "Ga8": [8.16, 7.44, -0.08], "Ga9": [10.02, 4.22, 5.88], "Ga10": [1.46, 1.82, 6.13], "Ga11": [1.55, 4.39, 7.52], "Ga12": [-0.01, 6.71, 0.47], "Ga13": [7.14, 2.9, 5.71], "Ga14": [5.01, 8.21, 5.47], "Ga15": [5.27, 1.11, 8.09], "In16": [8.59, 1.51, 8.51], "In17": [2.72, 9.09, 8.07], "In18": [6.26, 4.55, 12.26], "In19": [7.21, 10.22, 10.59], "In20": [3.75, 6.66, 1.92], "In21": [1.58, 0.93, 1.96], "In22": [7.14, 10.53, 5.3], "In23": [9.68, 1.56, 0.81], "In24": [7.26, 4.57, 8.95], "In25": [11.16, 9.44, 10.3], "In26": [0.88, 8.36, 2.6], "In27": [9.12, 5.59, 3.28], "In28": [4.13, 5.8, 7.1], "In29": [4.2, 4.17, -1.23], "In30": [3.87, 2.98, 3.33], "O31": [9.85, 7.59, 10.16], "O32": [3.21, 2.49, 10.66], "O33": [10.76, 5.06, 7.33], "O34": [8.02, 0.63, 1.49], "O35": [9.54, 3.87, 1.92], "O36": [7.96, 1.67, 4.49], "O37": [6.08, 3.6, 10.45], "O38": [9.01, 0.54, 6.68], "O39": [3.69, 0.23, 8.37], "O40": [5.23, 7.38, 3.78], "O41": [9.3, 10.7, 9.89], "O42": [10.69, 9.85, 1.39], "O43": [1.63, 2.57, 7.81], "O44": [3.7, 7.79, 6.78], "O45": [4.45, 4.93, 2.85], "O46": [3.91, 9.66, 4.97], "O47": [2.21, 10.51, 0.02], "O48": [7.72, 8.63, 1.25], "O49": [5.56, 3.63, 4.93], "O50": [2.52, 4.99, 6.0], "O51": [9.61, 8.48, 7.1], "O52": [2.04, 9.99, 3.12], "O53": [8.32, 4.37, 5.25], "O54": [5.74, 2.71, 2.07], "O55": [2.07, 6.73, 3.03], "O56": [0.3, 5.04, -0.19], "O57": [-0.04, 4.95, 4.36], "O58": [3.71, 8.11, 9.82], "O59": [3.05, 5.4, 11.16], "O60": [10.59, 1.43, 3.07], "O61": [8.25, 6.23, 7.98], "O62": [0.65, 8.06, 4.85], "O63": [8.11, 5.48, 10.88], "O64": [6.79, 0.59, 8.94], "O65": [1.24, 7.59, 8.7], "O66": [5.65, 6.68, 0.85], "O67": [0.68, 2.01, 0.3], "O68": [3.73, 1.06, 2.41], "O69": [1.96, 3.17, 2.44], "O70": [5.79, 6.15, 5.9], "O71": [6.55, 8.85, 6.33], "O72": [7.79, 3.18, 7.49], "O73": [5.41, 5.67, 8.77], "O74": [10.7, 2.55, 5.58], "O75": [2.7, 5.26, 8.66], "O76": [1.02, 10.36, 8.58], "O77": [4.71, 2.93, 8.02], "O78": [8.9, 2.84, 10.13], "O79": [7.13, 5.43, 2.98], "O80": [0.73, 0.15, 5.84], "O81": [7.06, 8.27, 9.62], "O82": [9.15, 9.87, 4.26], "O83": [2.93, 2.13, 5.09], "O84": [6.08, 10.27, 3.39], "O85": [8.66, 7.05, 4.75], "O86": [10.09, 7.01, 2.05], "O87": [5.94, 1.32, 6.31], "O88": [4.17, 8.82, 1.79], "O89": [1.47, 7.77, 0.44], "O90": [5.23, 10.69, 0.02], "Zn91": [7.69, 8.19, 7.76], "Zn92": [10.29, 6.86, 8.16], "Zn93": [1.55, 6.1, 4.72], "Zn94": [0.2, 3.35, 3.21], "Zn95": [1.78, 3.77, 0.58], "Zn96": [10.51, 10.23, 7.29], "Zn97": [5.43, 7.18, 9.97], "Zn98": [4.33, 2.7, 6.2], "Zn99": [8.96, 9.74, 2.29], "Zn100": [1.98, 9.57, 5.04], "Zn101": [7.74, 6.07, 6.13], "Zn102": [6.83, 1.35, 2.84], "Zn103": [2.18, 1.23, 9.48], "Zn104": [4.72, 1.74, 0.7], "Zn105": [6.16, 8.3, 2.34], "C106": [9.02, 9.75, 8.21]}}, "gap_in_hse06_ev": 2.78, "gap_in_r2scan_ev": 1.63, "levels": [{"charges": "+3/+2", "above_valence_edge_in_hse06_ev": 2.65, "below_conduction_edge_in_hse06_ev": 0.13, "above_valence_edge_in_r2scan_ev": 1.72, "notes_on_hse06": ["Here a carrier lies mainly on the film's atoms beyond the defect's first neighbours at charge +3 and +2, in a trap that the film has anyway or that the defect made."]}, {"charges": "+2/+1", "above_valence_edge_in_hse06_ev": null, "below_conduction_edge_in_hse06_ev": null, "notes_on_hse06": ["Here there is no value, as a carrier is spread over the cell at charge +1."]}, {"charges": "+1/0", "above_valence_edge_in_hse06_ev": null, "below_conduction_edge_in_hse06_ev": null, "notes_on_hse06": ["Here there is no value, as a carrier is spread over the cell at charge +1."]}, {"charges": "0/−1", "above_valence_edge_in_hse06_ev": 3.68, "below_conduction_edge_in_hse06_ev": -0.9, "above_valence_edge_in_r2scan_ev": 2.73, "notes_on_hse06": ["Here it lies above the conduction edge, so charge −1 is at best metastable.", "Here a carrier lies mainly on the film's atoms beyond the defect's first neighbours at charge 0 and −1, in a trap that the film has anyway or that the defect made."]}, {"charges": "−1/−2", "above_valence_edge_in_hse06_ev": 3.72, "below_conduction_edge_in_hse06_ev": -0.93, "above_valence_edge_in_r2scan_ev": 2.84, "notes_on_hse06": ["Here it lies above the conduction edge, so charge −2 is at best metastable.", "Here a carrier lies mainly on the film's atoms beyond the defect's first neighbours at charge −1 and −2, in a trap that the film has anyway or that the defect made."]}, {"charges": "−2/−3", "above_valence_edge_in_hse06_ev": 4.04, "below_conduction_edge_in_hse06_ev": -1.26, "above_valence_edge_in_r2scan_ev": 3.27, "notes_on_hse06": ["Here it lies above the conduction edge, so charge −3 is at best metastable.", "Here a carrier lies mainly on the film's atoms beyond the defect's first neighbours at charge −2 and −3, in a trap that the film has anyway or that the defect made."]}, {"charges": "+2/0", "above_valence_edge_in_hse06_ev": 3.17, "below_conduction_edge_in_hse06_ev": -0.39, "above_valence_edge_in_r2scan_ev": 2.21, "notes_on_hse06": ["Here it lies above the conduction edge, so charge 0 is at best metastable.", "Here a carrier lies mainly on the film's atoms beyond the defect's first neighbours at charge +2 and 0, in a trap that the film has anyway or that the defect made."]}], "states_in_hse06": [{"charge": "+3", "unpaired_electrons": 1, "carriers": "some trapped elsewhere in the film", "lowest_of_the_charges_tried_at_fermi_levels": "below 2.65 eV", "formation_energy_in_r2scan_ev": -2.79, "correction_included_in_hse06_ev": 1.17, "bonds_of_the_added_C": "O at 1.27, O at 1.28, O at 1.29 Å", "shortest_new_or_shortened_unbridged_contacts_between_the_films_cations": ["In17–Zn100 at 2.94 Å"], "atoms_with_most_spin": [{"atom": "In17", "spin": 0.29, "from_the_added_atom_angstrom": 4.7, "bonds": "O at 2.10, O at 2.11, O at 2.15, O at 2.30, Zn at 2.94 Å"}, {"atom": "Zn100", "spin": 0.11, "from_the_added_atom_angstrom": 4.3, "bonds": "O at 1.94, O at 2.01, O at 2.03, O at 2.05, In at 2.94 Å"}], "unpaired_electrons_tried_in_either_method": [1], "starts": {"HSE06": 3, "r²SCAN": 26}, "largest_force_ev_per_angstrom": 0.017, "relaxed_positions_of_atoms_that_moved_over_0.15_angstrom": {"Ga1": [5.69, 5.41, 4.01], "Ga2": [9.93, 0.86, 4.98], "Ga3": [9.5, 4.16, 10.89], "Ga4": [4.04, -0.72, 3.35], "Ga5": [3.98, 9.82, 0.22], "Ga6": [2.42, 7.15, 9.94], "Ga8": [7.93, 7.34, -0.12], "Ga9": [9.84, 4.12, 6.06], "Ga10": [1.04, 1.55, 7.07], "Ga11": [1.36, 4.74, 7.62], "Ga13": [6.99, 2.84, 5.56], "Ga14": [5.09, 8.09, 5.32], "Ga15": [5.45, 1.44, 8.0], "In16": [8.62, 1.77, 8.14], "In17": [3.06, 9.33, 7.85], "In18": [6.62, 4.53, 12.22], "In19": [7.32, 10.22, 10.43], "In21": [1.69, 0.89, 2.06], "In22": [7.06, 10.48, 5.1], "In23": [9.63, 1.97, 1.86], "In24": [6.99, 4.66, 8.8], "In25": [11.44, 9.57, 10.21], "In27": [9.27, 5.46, 3.36], "In29": [3.96, 4.41, -1.24], "In30": [4.27, 2.89, 3.01], "O31": [9.7, 7.37, 10.16], "O32": [3.21, 2.75, 10.85], "O33": [10.52, 5.26, 7.37], "O34": [8.23, 0.63, 1.3], "O35": [9.02, 3.93, 1.7], "O36": [8.14, 1.53, 4.74], "O37": [5.9, 3.68, 10.4], "O38": [8.78, -0.1, 7.1], "O39": [4.05, 0.39, 8.57], "O40": [5.17, 7.28, 3.63], "O41": [9.43, 9.96, 9.0], "O42": [10.86, 9.95, 1.3], "O43": [1.42, 3.05, 8.29], "O44": [4.46, 7.92, 7.12], "O45": [4.68, 4.88, 2.51], "O46": [3.86, 9.46, 5.0], "O47": [2.37, 10.7, 0.09], "O48": [7.82, 8.76, 1.11], "O49": [5.33, 3.51, 4.8], "O50": [2.42, 5.13, 6.09], "O51": [9.69, 8.62, 7.21], "O54": [6.05, 2.62, 1.92], "O55": [1.99, 6.57, 2.99], "O56": [0.34, 4.95, 0.06], "O57": [-0.01, 4.6, 4.58], "O58": [3.85, 8.46, 9.83], "O59": [3.46, 5.97, 11.02], "O60": [10.81, 1.61, 3.5], "O61": [7.83, 6.35, 7.82], "O63": [8.12, 5.3, 10.52], "O64": [6.93, 0.96, 9.06], "O65": [1.42, 8.32, 8.8], "O66": [6.26, 6.73, 0.76], "O67": [0.48, 2.13, 0.75], "O68": [3.85, 0.93, 2.58], "O69": [2.22, 3.09, 2.68], "O70": [5.68, 6.03, 5.76], "O71": [6.75, 8.67, 5.96], "O72": [7.4, 3.23, 7.41], "O73": [5.25, 5.78, 8.77], "O74": [10.14, 2.33, 6.58], "O75": [2.52, 5.68, 8.69], "O76": [0.99, 11.3, 8.73], "O77": [4.55, 3.13, 7.93], "O78": [9.4, 2.74, 9.77], "O80": [0.42, 0.11, 6.0], "O81": [6.91, 8.34, 9.59], "O83": [2.2, 2.19, 5.71], "O84": [6.06, 10.04, 3.31], "O85": [9.03, 6.89, 4.9], "O90": [5.47, 10.9, 0.26], "Zn91": [6.56, 7.95, 7.76], "Zn92": [9.68, 6.79, 8.29], "Zn93": [1.36, 6.13, 4.75], "Zn94": [1.18, 3.05, 4.3], "Zn95": [1.69, 3.77, 0.97], "Zn96": [11.25, 12.92, 9.63], "Zn97": [5.21, 7.14, 10.18], "Zn98": [3.88, 2.89, 6.14], "Zn99": [9.13, 9.67, 2.15], "Zn100": [1.86, 9.72, 5.19], "Zn101": [7.65, 6.12, 5.93], "Zn102": [6.47, 0.78, 2.21], "Zn103": [2.73, 1.26, 9.66], "Zn104": [5.2, 2.12, 0.17], "Zn105": [6.29, 8.21, 2.24], "C106": [9.31, 9.72, 7.76]}}, {"charge": "+2", "unpaired_electrons": 0, "carriers": "some trapped elsewhere in the film", "lowest_of_the_charges_tried_at_fermi_levels": "above 2.65 eV", "formation_energy_in_r2scan_ev": -1.08, "correction_included_in_hse06_ev": 0.79, "bonds_of_the_added_C": "O at 1.27, O at 1.28, O at 1.29 Å", "shortest_new_or_shortened_unbridged_contacts_between_the_films_cations": ["In17–Zn100 at 2.67 Å"], "trapped_pairs": [{"what": "a pair of electrons", "mainly_on": [{"atom": "In17", "share": 0.34, "from_the_added_atom_angstrom": 4.8, "bonds": "O at 2.15, O at 2.18, O at 2.50, Zn at 2.67 Å"}, {"atom": "Zn100", "share": 0.11, "from_the_added_atom_angstrom": 4.2, "bonds": "O at 1.97, O at 2.05, O at 2.11, O at 2.11, In at 2.67 Å"}]}], "other_minima": [{"uncorrected_energy_over_this_in_hse06_ev": 0.23, "unpaired_electrons": 0}], "unpaired_electrons_tried_in_either_method": [0, 2], "starts": {"HSE06": 3, "r²SCAN": 45}, "largest_force_ev_per_angstrom": 0.009, "relaxed_positions_of_atoms_that_moved_over_0.15_angstrom": {"Ga1": [5.74, 5.37, 4.0], "Ga2": [9.92, 0.78, 4.78], "Ga4": [3.94, -0.75, 3.34], "Ga5": [3.87, 9.74, 0.19], "Ga6": [2.18, 7.0, 10.01], "Ga8": [7.75, 7.31, -0.08], "Ga9": [9.87, 4.14, 6.09], "Ga10": [0.97, 1.55, 7.03], "Ga11": [1.41, 4.74, 7.61], "Ga12": [-0.22, 6.86, 0.53], "Ga13": [7.0, 2.82, 5.57], "Ga14": [5.17, 8.07, 5.3], "Ga15": [5.44, 1.47, 7.96], "In16": [8.63, 1.79, 8.16], "In17": [3.07, 9.37, 7.64], "In18": [6.55, 4.45, 12.19], "In19": [7.25, 10.23, 10.37], "In22": [7.06, 10.49, 5.07], "In23": [9.71, 1.81, 1.56], "In24": [7.03, 4.67, 8.83], "In25": [11.38, 9.6, 10.11], "In26": [1.06, 8.15, 2.74], "In27": [9.27, 5.36, 3.35], "In28": [4.13, 5.96, 7.1], "In29": [3.96, 4.34, -1.29], "In30": [4.26, 2.85, 3.02], "O31": [9.48, 7.46, 10.28], "O32": [3.26, 2.64, 10.78], "O33": [10.6, 5.32, 7.34], "O34": [8.12, 0.6, 1.2], "O35": [9.08, 3.82, 1.73], "O36": [8.16, 1.51, 4.71], "O37": [5.9, 3.61, 10.36], "O38": [8.7, -0.05, 7.02], "O39": [4.13, 0.35, 8.59], "O40": [5.22, 7.23, 3.62], "O41": [9.35, 9.98, 8.91], "O42": [10.68, 10.36, 1.04], "O43": [1.5, 3.06, 8.27], "O44": [4.65, 7.95, 7.16], "O45": [4.72, 4.83, 2.5], "O46": [3.85, 9.33, 4.95], "O47": [2.32, 10.66, 0.02], "O49": [5.34, 3.5, 4.78], "O51": [9.62, 8.65, 7.11], "O52": [1.89, 9.95, 3.22], "O54": [5.99, 2.55, 1.88], "O55": [2.18, 6.48, 3.1], "O56": [0.25, 5.14, 0.03], "O57": [0.01, 4.57, 4.59], "O58": [3.58, 8.31, 9.84], "O59": [2.99, 5.61, 11.16], "O60": [10.79, 1.59, 3.36], "O61": [7.96, 6.36, 7.9], "O63": [8.01, 5.29, 10.66], "O64": [6.91, 1.0, 9.05], "O65": [0.87, 7.88, 8.98], "O66": [5.96, 6.72, 0.7], "O67": [0.61, 2.36, 0.68], "O68": [3.76, 0.9, 2.58], "O69": [2.24, 3.16, 2.65], "O70": [5.74, 6.0, 5.75], "O71": [6.84, 8.65, 5.88], "O72": [7.39, 3.25, 7.42], "O73": [5.26, 5.74, 8.82], "O74": [10.14, 2.41, 6.71], "O75": [2.59, 5.7, 8.64], "O76": [0.89, 11.34, 8.7], "O77": [4.53, 3.14, 7.87], "O78": [9.4, 2.77, 9.82], "O80": [0.33, 0.15, 5.92], "O81": [6.81, 8.35, 9.58], "O82": [9.22, 9.76, 4.07], "O83": [2.14, 2.19, 5.67], "O84": [5.99, 10.06, 3.31], "O85": [8.99, 6.81, 4.87], "O86": [10.15, 7.02, 2.25], "O89": [1.3, 7.92, 0.6], "O90": [5.39, 10.79, 0.24], "Zn91": [6.71, 7.95, 7.69], "Zn92": [9.97, 6.96, 8.38], "Zn93": [1.42, 6.03, 4.79], "Zn94": [1.13, 2.99, 4.2], "Zn95": [1.83, 4.04, 0.95], "Zn96": [11.29, 13.04, 9.6], "Zn97": [5.15, 7.26, 10.0], "Zn98": [3.74, 3.07, 6.12], "Zn99": [9.18, 9.59, 2.02], "Zn100": [1.79, 9.65, 5.31], "Zn102": [6.43, 0.73, 2.17], "Zn103": [2.71, 1.19, 9.58], "Zn104": [5.15, 2.03, 0.12], "C106": [9.24, 9.76, 7.65]}}, {"charge": "+1", "unpaired_electrons": 1, "carriers": "some spread over the cell", "bonds_of_the_added_C": "O at 1.27, O at 1.28, O at 1.29 Å", "shortest_new_or_shortened_unbridged_contacts_between_the_films_cations": ["In17–Zn100 at 2.65 Å"], "atoms_with_most_spin": [{"atom": "In17", "spin": 0.04, "from_the_added_atom_angstrom": 4.7, "bonds": "O at 2.15, O at 2.18, O at 2.50, Zn at 2.65 Å"}], "unpaired_electrons_tried_in_either_method": [1], "starts": {"HSE06": 1, "r²SCAN": 34}, "largest_force_ev_per_angstrom": 0.027, "relaxed_positions_of_atoms_that_moved_over_0.15_angstrom": {"Ga1": [5.74, 5.37, 4.0], "Ga2": [9.91, 0.79, 4.78], "Ga4": [3.94, -0.75, 3.35], "Ga5": [3.87, 9.73, 0.19], "Ga6": [2.17, 6.99, 10.01], "Ga8": [7.75, 7.31, -0.07], "Ga9": [9.87, 4.14, 6.09], "Ga10": [0.97, 1.55, 7.03], "Ga11": [1.41, 4.74, 7.6], "Ga12": [-0.22, 6.86, 0.54], "Ga13": [6.99, 2.82, 5.57], "Ga14": [5.17, 8.06, 5.3], "Ga15": [5.43, 1.46, 7.96], "In16": [8.63, 1.79, 8.16], "In17": [3.06, 9.35, 7.64], "In18": [6.55, 4.45, 12.19], "In19": [7.26, 10.23, 10.37], "In22": [7.06, 10.49, 5.06], "In23": [9.7, 1.81, 1.57], "In24": [7.04, 4.67, 8.84], "In25": [11.37, 9.59, 10.11], "In26": [1.06, 8.17, 2.74], "In27": [9.27, 5.37, 3.35], "In29": [3.96, 4.33, -1.28], "In30": [4.25, 2.85, 3.03], "O31": [9.48, 7.47, 10.28], "O32": [3.26, 2.64, 10.78], "O33": [10.6, 5.32, 7.35], "O34": [8.12, 0.58, 1.21], "O35": [9.06, 3.82, 1.73], "O36": [8.16, 1.51, 4.7], "O37": [5.9, 3.61, 10.36], "O38": [8.7, -0.06, 7.02], "O39": [4.12, 0.33, 8.59], "O40": [5.21, 7.22, 3.62], "O41": [9.35, 9.98, 8.9], "O42": [10.68, 10.35, 1.06], "O43": [1.49, 3.06, 8.27], "O44": [4.66, 7.94, 7.16], "O45": [4.72, 4.82, 2.5], "O46": [3.86, 9.33, 4.95], "O47": [2.31, 10.66, 0.02], "O49": [5.34, 3.5, 4.79], "O51": [9.62, 8.66, 7.11], "O52": [1.9, 9.96, 3.24], "O54": [5.99, 2.55, 1.88], "O55": [2.17, 6.49, 3.1], "O56": [0.25, 5.15, 0.04], "O57": [0.02, 4.58, 4.59], "O58": [3.58, 8.3, 9.84], "O59": [2.98, 5.6, 11.15], "O60": [10.79, 1.6, 3.37], "O61": [7.96, 6.37, 7.9], "O63": [8.01, 5.3, 10.67], "O64": [6.91, 1.0, 9.04], "O65": [0.86, 7.87, 8.98], "O66": [5.94, 6.72, 0.71], "O67": [0.61, 2.35, 0.69], "O68": [3.76, 0.9, 2.57], "O69": [2.24, 3.16, 2.65], "O70": [5.75, 6.0, 5.76], "O71": [6.84, 8.65, 5.89], "O72": [7.38, 3.25, 7.41], "O73": [5.26, 5.73, 8.82], "O74": [10.13, 2.4, 6.7], "O75": [2.59, 5.7, 8.64], "O76": [0.89, 11.34, 8.7], "O77": [4.52, 3.14, 7.87], "O78": [9.39, 2.78, 9.81], "O80": [0.31, 0.14, 5.93], "O81": [6.81, 8.34, 9.58], "O82": [9.2, 9.76, 4.08], "O83": [2.14, 2.17, 5.68], "O84": [5.99, 10.05, 3.31], "O85": [9.0, 6.81, 4.88], "O86": [10.14, 7.05, 2.26], "O89": [1.3, 7.91, 0.6], "O90": [5.39, 10.79, 0.24], "Zn91": [6.71, 7.95, 7.7], "Zn92": [9.97, 6.96, 8.39], "Zn93": [1.42, 6.03, 4.78], "Zn94": [1.13, 2.99, 4.21], "Zn95": [1.82, 4.03, 0.95], "Zn96": [11.29, 13.04, 9.6], "Zn97": [5.15, 7.25, 10.0], "Zn98": [3.74, 3.07, 6.12], "Zn99": [9.18, 9.57, 2.03], "Zn100": [1.79, 9.64, 5.33], "Zn102": [6.43, 0.72, 2.17], "Zn103": [2.71, 1.19, 9.58], "Zn104": [5.15, 2.03, 0.12], "C106": [9.23, 9.76, 7.65]}}, {"charge": "0", "unpaired_electrons": 0, "carriers": "some trapped elsewhere in the film", "formation_energy_in_r2scan_ev": 3.35, "bonds_of_the_added_C": "O at 1.27, O at 1.27, Ga at 1.96 Å", "shortest_new_or_shortened_unbridged_contacts_between_the_films_cations": ["In16–Zn96 at 2.47 Å"], "trapped_pairs": [{"what": "a pair of electrons", "mainly_on": [{"atom": "Zn96", "share": 0.24, "from_the_added_atom_angstrom": 4.0, "bonds": "O at 2.03, O at 2.04, O at 2.19, In at 2.46, Zn at 2.63 Å"}, {"atom": "In16", "share": 0.23, "from_the_added_atom_angstrom": 3.3, "bonds": "O at 2.09, O at 2.18, O at 2.28, O at 2.43, O at 2.46, Zn at 2.46 Å"}]}], "other_minima": [{"uncorrected_energy_over_this_in_hse06_ev": 0.06, "unpaired_electrons": 0}], "unpaired_electrons_tried_in_either_method": [0, 2], "starts": {"HSE06": 2, "r²SCAN": 36}, "largest_force_ev_per_angstrom": 0.025, "relaxed_positions_of_atoms_that_moved_over_0.15_angstrom": {"Ga2": [9.96, 0.99, 4.46], "Ga3": [9.44, 4.19, 11.24], "Ga7": [9.93, 8.56, 5.13], "Ga10": [1.38, 1.92, 5.94], "Ga11": [1.53, 4.52, 7.41], "Ga15": [5.45, 1.11, 8.09], "In16": [8.8, 1.56, 8.53], "In21": [1.66, 0.99, 1.83], "In23": [9.73, 1.4, 0.76], "In25": [11.13, 9.36, 10.16], "In26": [1.0, 8.45, 2.51], "In27": [9.13, 5.78, 3.36], "O31": [9.8, 7.47, 10.24], "O35": [9.55, 4.13, 2.08], "O36": [8.07, 1.61, 4.59], "O38": [8.8, -0.19, 6.85], "O39": [3.95, 0.08, 8.37], "O41": [9.32, 10.52, 10.08], "O43": [1.6, 2.69, 7.62], "O51": [9.33, 8.73, 7.9], "O54": [5.86, 2.74, 2.15], "O60": [10.63, 1.54, 2.79], "O62": [0.76, 8.16, 4.78], "O64": [6.96, 0.69, 8.99], "O67": [0.67, 2.04, 0.04], "O74": [10.65, 2.63, 5.34], "O76": [1.21, 10.52, 8.63], "O78": [8.7, 2.77, 10.46], "O79": [7.12, 5.58, 3.02], "O80": [0.59, 0.31, 5.56], "O81": [6.9, 8.23, 9.72], "O82": [9.19, 9.93, 4.04], "O85": [8.82, 7.13, 4.93], "O86": [10.11, 7.18, 2.13], "Zn91": [7.3, 8.1, 7.86], "Zn92": [10.15, 6.8, 8.32], "Zn94": [0.23, 3.5, 3.16], "Zn96": [11.24, 12.35, 8.71], "Zn97": [5.33, 7.09, 10.03], "Zn99": [9.04, 9.6, 2.12], "Zn100": [1.94, 9.76, 4.98], "Zn103": [2.74, 0.95, 9.65], "Zn104": [4.93, 1.82, 0.69], "C106": [9.38, 9.4, 6.82]}}, {"charge": "−1", "unpaired_electrons": 1, "carriers": "some trapped elsewhere in the film", "formation_energy_in_r2scan_ev": 6.08, "correction_included_in_hse06_ev": 0.15, "bonds_of_the_added_C": "O at 1.27, O at 1.27, Ga at 1.96 Å", "shortest_new_or_shortened_unbridged_contacts_between_the_films_cations": ["In16–Zn96 at 2.46 Å", "In17–Zn100 at 2.80 Å"], "atoms_with_most_spin": [{"atom": "In17", "spin": 0.29, "from_the_added_atom_angstrom": 4.2, "bonds": "O at 2.13, O at 2.16, O at 2.20, O at 2.30, Zn at 2.80 Å"}, {"atom": "Zn100", "spin": 0.17, "from_the_added_atom_angstrom": 3.9, "bonds": "O at 1.96, O at 1.98, O at 2.02, O at 2.03, In at 2.80 Å"}], "trapped_pairs": [{"what": "a pair of electrons", "mainly_on": [{"atom": "In16", "share": 0.24, "from_the_added_atom_angstrom": 3.3, "bonds": "O at 2.09, O at 2.18, O at 2.29, O at 2.43, Zn at 2.46, O at 2.48 Å"}, {"atom": "Zn96", "share": 0.23, "from_the_added_atom_angstrom": 4.0, "bonds": "O at 2.00, O at 2.04, O at 2.19, In at 2.46 Å"}]}], "other_minima": [{"uncorrected_energy_over_this_in_hse06_ev": 0.19, "unpaired_electrons": 1}], "unpaired_electrons_tried_in_either_method": [1, 3], "starts": {"HSE06": 3, "r²SCAN": 46}, "largest_force_ev_per_angstrom": 0.022, "relaxed_positions_of_atoms_that_moved_over_0.15_angstrom": {"Ga2": [9.94, 0.99, 4.44], "Ga3": [9.44, 4.2, 11.23], "Ga7": [9.9, 8.57, 5.12], "Ga10": [1.35, 1.9, 5.94], "Ga11": [1.53, 4.53, 7.39], "Ga15": [5.42, 1.12, 8.1], "In16": [8.78, 1.58, 8.52], "In17": [2.57, 9.2, 7.78], "In23": [9.71, 1.42, 0.75], "In26": [1.01, 8.46, 2.52], "In27": [9.13, 5.78, 3.34], "O31": [9.77, 7.49, 10.25], "O35": [9.56, 4.12, 2.07], "O38": [8.79, -0.17, 6.83], "O39": [3.95, 0.08, 8.43], "O41": [9.3, 10.53, 10.1], "O43": [1.57, 2.7, 7.6], "O47": [2.31, 10.47, 0.13], "O51": [9.32, 8.74, 7.88], "O60": [10.61, 1.54, 2.78], "O62": [0.72, 8.14, 4.73], "O64": [6.94, 0.71, 8.98], "O65": [1.1, 7.7, 8.73], "O67": [0.64, 2.08, 0.06], "O74": [10.65, 2.65, 5.3], "O76": [1.15, 10.61, 8.71], "O78": [8.67, 2.79, 10.46], "O80": [0.53, 0.32, 5.52], "O81": [6.9, 8.24, 9.71], "O82": [9.15, 9.93, 4.03], "O85": [8.81, 7.13, 4.91], "O86": [10.11, 7.18, 2.12], "Zn91": [7.3, 8.09, 7.85], "Zn92": [10.15, 6.82, 8.32], "Zn96": [11.21, 12.4, 8.74], "Zn97": [5.3, 7.11, 9.99], "Zn99": [9.04, 9.59, 2.1], "Zn100": [1.94, 9.72, 5.1], "Zn103": [2.71, 0.93, 9.68], "Zn104": [4.89, 1.81, 0.69], "C106": [9.36, 9.41, 6.81]}}, {"charge": "−2", "unpaired_electrons": 0, "carriers": "some trapped elsewhere in the film", "formation_energy_in_r2scan_ev": 8.92, "correction_included_in_hse06_ev": 0.52, "bonds_of_the_added_C": "O at 1.26, O at 1.30, Zn at 1.97 Å", "shortest_new_or_shortened_unbridged_contacts_between_the_films_cations": ["In16–Zn96 at 2.47 Å", "In17–Zn100 at 2.64 Å"], "trapped_pairs": [{"what": "a pair of electrons", "mainly_on": [{"atom": "In16", "share": 0.24, "from_the_added_atom_angstrom": 3.4, "bonds": "O at 2.09, O at 2.20, O at 2.20, Zn at 2.47, O at 2.50 Å"}, {"atom": "Zn96", "share": 0.2, "from_the_added_atom_angstrom": 3.4, "bonds": "O at 1.92, O at 2.02, O at 2.09, In at 2.47 Å"}]}, {"what": "a pair of electrons", "mainly_on": [{"atom": "In17", "share": 0.31, "from_the_added_atom_angstrom": 5.1, "bonds": "O at 2.18, O at 2.18, O at 2.49, Zn at 2.64 Å"}, {"atom": "Zn100", "share": 0.11, "from_the_added_atom_angstrom": 4.7, "bonds": "O at 2.02, O at 2.04, O at 2.07, O at 2.15, In at 2.64 Å"}]}], "unpaired_electrons_tried_in_either_method": [0, 2], "starts": {"HSE06": 2, "r²SCAN": 43}, "largest_force_ev_per_angstrom": 0.038, "relaxed_positions_of_atoms_that_moved_over_0.15_angstrom": {"Ga1": [5.76, 5.33, 4.09], "Ga2": [9.96, 1.04, 4.49], "Ga3": [9.49, 4.13, 11.23], "Ga4": [3.97, -0.56, 3.22], "Ga6": [2.17, 6.78, 9.89], "Ga7": [9.85, 8.58, 5.1], "Ga8": [7.85, 7.27, 0.06], "Ga9": [10.1, 4.41, 5.82], "Ga10": [1.56, 2.27, 5.85], "Ga11": [1.35, 4.25, 7.73], "Ga12": [-0.15, 6.72, 0.57], "Ga13": [7.29, 2.94, 5.7], "Ga14": [4.57, 7.77, 5.37], "Ga15": [5.29, 1.33, 8.34], "In17": [2.67, 9.45, 7.79], "In18": [6.34, 4.42, 12.23], "In22": [6.17, 10.19, 5.48], "In23": [9.79, 1.27, 0.72], "In24": [7.09, 4.6, 8.93], "In25": [11.08, 9.27, 10.18], "In26": [0.99, 8.47, 2.57], "In27": [9.13, 5.84, 3.37], "In28": [4.04, 5.25, 6.96], "In29": [4.08, 4.27, -1.18], "O31": [9.55, 7.46, 10.31], "O32": [3.25, 2.59, 10.79], "O33": [10.61, 5.01, 7.47], "O35": [9.65, 4.21, 2.09], "O36": [8.12, 1.65, 4.64], "O37": [5.95, 3.56, 10.39], "O38": [8.23, -0.7, 6.38], "O39": [3.78, 0.42, 8.75], "O40": [5.24, 7.22, 3.71], "O41": [9.24, 10.44, 10.02], "O42": [10.78, 9.91, 1.28], "O43": [1.36, 2.41, 7.77], "O44": [3.15, 6.82, 5.97], "O46": [4.0, 9.52, 4.88], "O48": [7.64, 8.47, 1.41], "O49": [5.66, 3.43, 4.84], "O50": [2.31, 4.2, 6.09], "O51": [9.7, 8.63, 7.05], "O52": [2.02, 10.12, 3.24], "O54": [5.89, 2.61, 2.07], "O57": [0.01, 5.33, 4.46], "O58": [3.53, 8.16, 9.73], "O60": [10.61, 1.58, 2.82], "O61": [8.08, 6.28, 8.02], "O62": [0.69, 8.21, 4.79], "O63": [8.01, 5.31, 10.89], "O64": [6.84, 0.82, 9.11], "O65": [0.87, 7.59, 8.85], "O66": [5.66, 6.5, 0.77], "O70": [5.73, 5.87, 5.86], "O71": [5.74, 8.51, 6.61], "O72": [7.57, 3.19, 7.53], "O73": [5.26, 5.69, 8.68], "O74": [10.77, 2.82, 5.18], "O75": [2.54, 5.27, 8.64], "O76": [1.01, 10.49, 8.74], "O77": [4.54, 3.13, 7.92], "O78": [8.85, 2.68, 10.42], "O80": [0.56, 0.54, 5.73], "O81": [6.75, 8.2, 9.86], "O82": [9.51, 9.96, 3.95], "O83": [3.08, 1.84, 4.93], "O85": [8.6, 7.28, 4.84], "O86": [10.1, 7.23, 2.16], "O87": [5.85, 1.24, 6.52], "Zn91": [7.06, 8.08, 7.99], "Zn92": [10.03, 6.79, 8.36], "Zn93": [1.64, 6.38, 4.81], "Zn94": [0.23, 3.55, 3.23], "Zn96": [10.86, 11.54, 7.52], "Zn97": [5.12, 7.1, 9.99], "Zn98": [4.4, 2.48, 6.1], "Zn99": [9.05, 9.55, 2.14], "Zn100": [1.9, 9.76, 5.28], "Zn102": [7.03, 1.3, 2.97], "Zn103": [2.15, 1.2, 9.78], "Zn105": [6.1, 8.45, 2.48], "C106": [8.5, 9.12, 7.14]}}, {"charge": "−3", "unpaired_electrons": 1, "carriers": "some trapped elsewhere in the film", "formation_energy_in_r2scan_ev": 12.19, "correction_included_in_hse06_ev": 0.77, "bonds_of_the_added_C": "O at 1.26, O at 1.31, Zn at 1.97 Å", "shortest_new_or_shortened_unbridged_contacts_between_the_films_cations": ["In16–Zn96 at 2.48 Å", "In17–Zn100 at 2.63 Å", "In28–Zn98 at 2.72 Å"], "atoms_with_most_spin": [{"atom": "In28", "spin": 0.31, "from_the_added_atom_angstrom": 6.0, "bonds": "O at 2.05, O at 2.21, O at 2.22, O at 2.35, O at 2.37, Zn at 2.72 Å"}, {"atom": "Zn98", "spin": 0.11, "from_the_added_atom_angstrom": 5.9, "bonds": "O at 1.94, O at 1.94, O at 1.95, O at 2.05, In at 2.72 Å"}], "trapped_pairs": [{"what": "a pair of electrons", "mainly_on": [{"atom": "In16", "share": 0.23, "from_the_added_atom_angstrom": 3.4, "bonds": "O at 2.08, O at 2.21, O at 2.21, Zn at 2.48, O at 2.50 Å"}, {"atom": "Zn96", "share": 0.19, "from_the_added_atom_angstrom": 3.4, "bonds": "O at 1.93, O at 2.03, O at 2.08, In at 2.48 Å"}]}, {"what": "a pair of electrons", "mainly_on": [{"atom": "In17", "share": 0.3, "from_the_added_atom_angstrom": 5.0, "bonds": "O at 2.19, O at 2.23, O at 2.48, Zn at 2.63 Å"}, {"atom": "Zn100", "share": 0.12, "from_the_added_atom_angstrom": 4.8, "bonds": "O at 2.05, O at 2.06, O at 2.07, O at 2.14, In at 2.63 Å"}]}], "other_minima": [{"uncorrected_energy_over_this_in_hse06_ev": 0.12, "unpaired_electrons": 1, "carriers": "some spread over the cell"}], "unpaired_electrons_tried_in_either_method": [1], "starts": {"HSE06": 2, "r²SCAN": 42}, "largest_force_ev_per_angstrom": 0.031, "relaxed_positions_of_atoms_that_moved_over_0.15_angstrom": {"Ga1": [5.79, 5.37, 4.06], "Ga2": [10.0, 1.09, 4.49], "Ga4": [3.97, -0.57, 3.13], "Ga5": [3.84, 9.77, -0.18], "Ga6": [2.14, 6.76, 9.92], "Ga7": [9.87, 8.63, 5.08], "Ga8": [7.74, 7.25, 0.04], "Ga9": [10.2, 4.51, 5.82], "Ga10": [1.54, 2.4, 5.87], "Ga11": [1.23, 4.3, 7.83], "Ga12": [-0.23, 6.75, 0.55], "Ga13": [7.41, 3.05, 5.64], "Ga14": [4.62, 7.77, 5.31], "Ga15": [5.2, 1.04, 8.42], "In17": [2.52, 9.3, 7.78], "In18": [6.36, 4.43, 12.21], "In22": [6.13, 10.22, 5.43], "In23": [9.81, 1.29, 0.72], "In24": [7.09, 4.6, 8.9], "In25": [11.1, 9.3, 10.2], "In26": [1.01, 8.49, 2.55], "In27": [9.13, 5.88, 3.35], "In28": [3.96, 5.25, 6.84], "O31": [9.48, 7.48, 10.3], "O32": [3.25, 2.57, 10.85], "O33": [10.48, 5.05, 7.55], "O35": [9.66, 4.25, 2.05], "O36": [8.14, 1.68, 4.64], "O38": [8.22, -0.7, 6.34], "O39": [3.84, -0.02, 9.06], "O40": [5.26, 7.27, 3.61], "O41": [9.27, 10.46, 10.03], "O42": [10.78, 9.93, 1.29], "O43": [1.33, 2.46, 7.81], "O44": [3.15, 6.9, 5.94], "O46": [4.01, 9.51, 4.79], "O47": [2.23, 10.5, 0.21], "O48": [7.65, 8.54, 1.35], "O49": [5.77, 3.46, 4.84], "O50": [1.9, 4.38, 6.08], "O51": [9.69, 8.65, 7.04], "O52": [2.02, 10.16, 3.23], "O53": [8.43, 4.6, 5.32], "O54": [5.92, 2.65, 2.11], "O55": [2.17, 6.83, 2.97], "O57": [0.0, 5.39, 4.38], "O58": [3.51, 8.09, 9.7], "O60": [10.64, 1.62, 2.81], "O61": [8.01, 6.33, 8.01], "O62": [0.7, 8.25, 4.77], "O63": [8.04, 5.3, 10.85], "O64": [6.85, 0.69, 9.1], "O65": [0.88, 7.65, 8.83], "O66": [5.76, 6.53, 0.7], "O67": [0.73, 2.15, 0.27], "O69": [2.01, 3.28, 2.54], "O70": [5.76, 6.02, 5.78], "O71": [5.71, 8.57, 6.6], "O72": [7.53, 3.17, 7.49], "O73": [5.21, 5.6, 8.63], "O74": [10.71, 2.86, 5.17], "O75": [2.49, 5.28, 8.68], "O76": [1.0, 10.55, 8.76], "O77": [4.38, 2.7, 8.2], "O78": [8.87, 2.67, 10.38], "O80": [0.6, 0.62, 5.73], "O81": [6.68, 8.23, 9.83], "O82": [9.55, 10.01, 3.95], "O83": [3.14, 2.06, 5.06], "O85": [8.61, 7.35, 4.8], "O86": [10.09, 7.29, 2.15], "O87": [5.66, 1.1, 6.61], "O88": [4.15, 8.83, 1.63], "O89": [1.3, 7.76, 0.44], "O90": [5.37, 10.7, 0.25], "Zn91": [7.02, 8.15, 7.97], "Zn92": [9.98, 6.86, 8.38], "Zn93": [1.65, 6.4, 4.79], "Zn94": [0.22, 3.59, 3.21], "Zn95": [1.8, 3.9, 0.69], "Zn96": [10.86, 11.59, 7.51], "Zn97": [5.09, 7.05, 9.91], "Zn98": [4.54, 2.65, 6.27], "Zn99": [9.07, 9.56, 2.15], "Zn100": [1.94, 9.8, 5.27], "Zn101": [7.66, 6.28, 6.11], "Zn102": [7.05, 1.33, 2.97], "Zn103": [2.11, 1.22, 9.84], "Zn105": [6.09, 8.54, 2.39], "C106": [8.48, 9.14, 7.11]}}]}